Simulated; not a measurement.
{"material": "amorphous Ti₀.₈B₀.₂O₁.₉ on GaN", "family": "amorphous insulators on GaN and silicon carbide", "design": {"channel": "GaN", "host": "Ti", "guest": "B", "share": 0.2, "nitrogen": 0}, "what": "one cell of amorphous Ti₀.₈B₀.₂O₁.₉", "formula": "Ti32B8O76", "method": "Quenched from the melt with the learned potential PET-MAD, which also gave the vibrations, and relaxed with its cell in r²SCAN (our DFT code). The gap with vibrations is from one snapshot, so its difference from the gap at rest is noisy. A gap is at Γ. It passes over one filled level for every 20 anions, and up to as many empty ones that are spread over fewer than ten atoms. The number of empty levels that are passed over is 1 in r²SCAN, 1 in HSE06, and in dielectric-dependent PBE0 1 at rest and 3 in the snapshot. So those four gaps may not all end on the same level. With 1 empty level passed over in each, and the same filled ones, the gaps would be 3.66, 4.87, 5.84 and 5.22 eV. Our DFT code is version 0.2.0, and VASP is version 6.6.1, in our patched build r10. PET-MAD gives forces in two ways, as the gradient of its energy and by a quicker direct prediction, which needn't agree with it. This cell was quenched with the gradient, and the glasses in the method's own check against measurements with the direct forces. The optical permittivity is from r²SCAN in VASP.", "check_against_measurements": {"summary": "Barriers for holes were compared with 18 photoemission values from three groups, mostly of simple oxides on GaN. A change of insulator within one group's values was 0.63 eV off, against 1.03 eV for predicting no change, but among the metal oxides alone it was hardly better than predicting no change. Barriers for electrons failed the same check (1.6 eV off, no better than no change), and oxynitrides, the interface's own dipole and the other properties are unchecked.", "properties": {"barrier for holes": {"bar": "missed, with an error in a change of 0.63 eV, where 0.5 was allowed and predicting no change gives 1.03", "least_change_taken_as_resolved": "0.65 eV"}}, "failed": {"barrier for electrons": "an error in a change of 1.63 eV, against a bar of 0.50 and 1.60 for predicting no change"}}, "known_limit": "Against 12 measured cases on GaN and SiC, ten of this method's conduction edges were within about 0.8 eV, as often high as low. MgO's was about 3 eV too low, and that of an oxide of Al and Ti 1.5 eV too high. So a change in the barrier for electrons between insulators was no better than predicting none.", "caveats": ["By our own rule, a cell is partly crystallised if its cations' strongest Bragg peak is over half a perfect crystal's. Glassy ones have 0.15 to 0.4 of it, and some lie between.", "The hybrid's gaps of these glasses can miss those of real films by about 2 eV either way. Silica's is 9.9 eV against a measured 8.9 (Afanas'ev and Stesmans, 2000), and MgO's barriers on GaN are 2.3 eV for holes and 0.1 for electrons, against a measured 1.2 and 2.8 (Supardan and colleagues, 2019)."], "quench_ps": 14.4, "partly_crystallised": false, "density_g_cm3": 2.731, "optical_permittivity_zz": 3.695, "gap_ev": {"r2scan": 3.66, "hse06": 4.872, "dielectric_dependent_pbe0": 5.845, "dielectric_dependent_pbe0_with_vibrations": 5.523}, "cations": {"B": {"anions_around": 3.0, "median_bond_angstrom": 1.37}, "Ti": {"anions_around": 4.906, "median_bond_angstrom": 1.861}}, "largest_force_left_ev_angstrom": 0.049, "structure_from_learned_potential": {"lattice_angstrom": [[12.108, 0.0, 0.0], [0.0, 12.108, 0.0], [0.0, 0.0, 12.108]], "sites_fractional": [["B", 0.3311, 0.9841, 0.6814], ["O", 0.6345, 0.5087, 0.1151], ["O", 0.6196, 0.0599, 0.8523], ["O", 0.4005, 0.4652, 0.1446], ["O", 0.2623, 0.3988, 0.3188], ["O", 0.3555, 0.7018, 0.1319], ["Ti", 0.416, 0.1061, 0.3391], ["B", 0.9085, 0.7948, 0.5087], ["O", 0.0904, 0.408, 0.7025], ["Ti", 0.8129, 0.2051, 0.5491], ["O", 0.1214, 0.7175, 0.0645], ["O", 0.7057, 0.1825, 0.6515], ["Ti", 0.2196, 0.071, 0.874], ["Ti", 0.1108, 0.7278, 0.3542], ["O", 0.9041, 0.5606, 0.6586], ["O", 0.9384, 0.2434, 0.6243], ["O", 0.4964, 0.0415, 0.0034], ["Ti", 0.2724, 0.3931, 0.1634], ["O", 0.3215, 0.9133, 0.5973], ["O", 0.2694, 0.0509, 0.0101], ["Ti", 0.9441, 0.1164, 0.9471], ["B", 0.9499, 0.5372, 0.9442], ["O", 0.3134, 0.7072, 0.5355], ["O", 0.649, 0.3976, 0.283], ["B", 0.5899, 0.0116, 0.9482], ["Ti", 0.2327, 0.595, 0.5569], ["O", 0.394, 0.0802, 0.668], ["O", 0.2832, 0.1706, 0.3503], ["O", 0.8636, 0.0104, 0.0105], ["O", 0.5656, 0.3944, 0.5447], ["O", 0.8675, 0.7932, 0.6136], ["O", 0.2965, 0.2561, 0.1071], ["O", 0.4577, 0.4056, 0.3514], ["O", 0.1205, 0.6186, 0.4537], ["Ti", 0.3444, 0.2114, 0.7126], ["Ti", 0.3868, 0.6013, 0.8118], ["O", 0.9485, 0.8121, 0.9771], ["O", 0.6955, 0.059, 0.2028], ["O", 0.7411, 0.2874, 0.4493], ["Ti", 0.3799, 0.1609, 0.0281], ["Ti", 0.4168, 0.4206, 0.6159], ["O", 0.8376, 0.1887, 0.8577], ["Ti", 0.2397, 0.6313, 0.0571], ["O", 0.1362, 0.6313, 0.6737], ["O", 0.0272, 0.5865, 0.8795], ["O", 0.5311, 0.1901, 0.3992], ["Ti", 0.9462, 0.0076, 0.3973], ["B", 0.3212, 0.7193, 0.2373], ["O", 0.4527, 0.0955, 0.1909], ["O", 0.3427, 0.2981, 0.5851], ["B", 0.8026, 0.0624, 0.2349], ["Ti", 0.1444, 0.2228, 0.3582], ["Ti", 0.9746, 0.718, 0.0881], ["Ti", 0.5457, 0.7395, 0.6326], ["O", 0.3334, 0.4817, 0.4836], ["Ti", 0.5297, 0.4944, 0.219], ["O", 0.0678, 0.0748, 0.8819], ["O", 0.0793, 0.2756, 0.2314], ["Ti", 0.5306, 0.3654, 0.882], ["Ti", 0.0369, 0.5453, 0.7335], ["Ti", 0.5472, 0.7672, 0.3358], ["O", 0.709, 0.5295, 0.5207], ["Ti", 0.821, 0.7344, 0.2818], ["O", 0.4591, 0.3274, 0.7486], ["O", 0.7925, 0.5965, 0.2554], ["O", 0.8092, 0.9859, 0.7292], ["O", 0.5462, 0.8738, 0.221], ["O", 0.8146, 0.7828, 0.1304], ["O", 0.6986, 0.7849, 0.35], ["O", 0.9874, 0.7393, 0.252], ["O", 0.509, 0.7836, 0.4886], ["O", 0.9749, 0.8706, 0.4606], ["O", 0.3271, 0.1857, 0.8712], ["O", 0.4832, 0.5097, 0.8794], ["O", 0.3269, 0.519, 0.6928], ["O", 0.8577, 0.9716, 0.2782], ["Ti", 0.7497, 0.8405, 0.722], ["O", 0.064, 0.0945, 0.3776], ["O", 0.6098, 0.8711, 0.6823], ["Ti", 0.5697, 0.9948, 0.1479], ["Ti", 0.7375, 0.1039, 0.7723], ["O", 0.4046, 0.9742, 0.399], ["O", 0.217, 0.6763, 0.2603], ["O", 0.9236, 0.5769, 0.0463], ["O", 0.2762, 0.9689, 0.7793], ["O", 0.484, 0.2744, 0.9852], ["O", 0.1921, 0.844, 0.4042], ["O", 0.682, 0.3513, 0.8769], ["O", 0.6967, 0.691, 0.6651], ["O", 0.959, 0.242, 0.0261], ["O", 0.7584, 0.8112, 0.8663], ["O", 0.119, 0.2914, 0.49], ["O", 0.5308, 0.5683, 0.6059], ["O", 0.7935, 0.3485, 0.0849], ["Ti", 0.9335, 0.2803, 0.1821], ["Ti", 0.8157, 0.3299, 0.9397], ["O", 0.1893, 0.1889, 0.709], ["O", 0.8619, 0.1594, 0.2342], ["O", 0.8505, 0.0752, 0.4856], ["O", 0.8786, 0.7011, 0.4481], ["Ti", 0.333, 0.8491, 0.4605], ["O", 0.5395, 0.6246, 0.2924], ["Ti", 0.7607, 0.4598, 0.1949], ["Ti", 0.8074, 0.632, 0.5774], ["Ti", 0.0857, 0.2766, 0.6337], ["B", 0.3503, 0.4273, 0.3841], ["O", 0.8865, 0.3947, 0.2605], ["O", 0.2864, 0.6339, 0.9146], ["O", 0.4498, 0.7204, 0.7463], ["O", 0.1879, 0.4904, 0.089], ["B", 0.6068, 0.5028, 0.557], ["O", 0.6519, 0.9405, 0.0129], ["O", 0.3798, 0.771, 0.3176], ["Ti", 0.8096, 0.8667, 0.9998], ["Ti", 0.5985, 0.3185, 0.408], ["O", 0.8979, 0.4461, 0.8985]]}, "structure_after_r2scan": {"lattice_angstrom": [[11.719, -0.376, -0.422], [-0.376, 12.201, 0.106], [-0.422, 0.106, 12.08]], "sites_fractional": [["B", 0.3285, 0.972, 0.6847], ["O", 0.6336, 0.5007, 0.1138], ["O", 0.6093, 0.0526, 0.8476], ["O", 0.3909, 0.4416, 0.1448], ["O", 0.2609, 0.3952, 0.3197], ["O", 0.3357, 0.6671, 0.1477], ["Ti", 0.4087, 0.1034, 0.3349], ["B", 0.9218, 0.8248, 0.5048], ["O", 0.0823, 0.4138, 0.7064], ["Ti", 0.7999, 0.1953, 0.5422], ["O", 0.1311, 0.729, 0.0594], ["O", 0.6875, 0.1751, 0.6396], ["Ti", 0.2106, 0.0487, 0.8747], ["Ti", 0.0973, 0.7087, 0.3729], ["O", 0.9186, 0.5937, 0.6687], ["O", 0.9366, 0.2302, 0.6161], ["O", 0.4846, 0.0391, 0.995], ["Ti", 0.2492, 0.3768, 0.158], ["O", 0.3383, 0.8982, 0.6045], ["O", 0.2579, 0.0305, 0.0141], ["Ti", 0.939, 0.1218, 0.9415], ["B", 0.965, 0.5466, 0.9453], ["O", 0.3522, 0.6947, 0.5541], ["O", 0.6474, 0.3947, 0.2833], ["B", 0.5764, 0.0063, 0.9431], ["Ti", 0.2514, 0.5853, 0.5682], ["O", 0.3899, 0.0732, 0.6758], ["O", 0.2828, 0.1758, 0.3497], ["O", 0.8451, 0.021, 0.0007], ["O", 0.5816, 0.3954, 0.5542], ["O", 0.8652, 0.8201, 0.6001], ["O", 0.2748, 0.2463, 0.0944], ["O", 0.4622, 0.4116, 0.3593], ["O", 0.1264, 0.596, 0.4707], ["Ti", 0.3432, 0.203, 0.7119], ["Ti", 0.397, 0.5911, 0.8185], ["O", 0.9486, 0.8409, 0.9973], ["O", 0.6855, 0.0702, 0.1839], ["O", 0.7477, 0.3013, 0.4539], ["Ti", 0.3682, 0.1541, 0.0346], ["Ti", 0.4328, 0.4108, 0.6223], ["O", 0.836, 0.2, 0.8477], ["Ti", 0.2252, 0.6197, 0.0408], ["O", 0.1696, 0.63, 0.689], ["O", 0.0598, 0.5859, 0.8928], ["O", 0.5329, 0.1893, 0.3949], ["Ti", 0.932, 0.0345, 0.3797], ["B", 0.301, 0.6979, 0.2478], ["O", 0.4384, 0.0885, 0.1849], ["O", 0.3637, 0.2844, 0.5793], ["B", 0.797, 0.0615, 0.2171], ["Ti", 0.1541, 0.2498, 0.3633], ["Ti", 0.9859, 0.7331, 0.09], ["Ti", 0.5403, 0.731, 0.6279], ["O", 0.3405, 0.4751, 0.4898], ["Ti", 0.5269, 0.4888, 0.2157], ["O", 0.0588, 0.0798, 0.8744], ["O", 0.0906, 0.2936, 0.2229], ["Ti", 0.5319, 0.3614, 0.9012], ["Ti", 0.0548, 0.5528, 0.7417], ["Ti", 0.5481, 0.7616, 0.3314], ["O", 0.7182, 0.5454, 0.5165], ["Ti", 0.8192, 0.7394, 0.268], ["O", 0.4584, 0.3225, 0.7631], ["O", 0.8043, 0.5932, 0.2617], ["O", 0.8085, 0.9999, 0.7293], ["O", 0.5394, 0.8714, 0.2211], ["O", 0.7892, 0.7737, 0.1211], ["O", 0.708, 0.7761, 0.3549], ["O", 0.9846, 0.751, 0.2488], ["O", 0.5196, 0.791, 0.4795], ["O", 0.9739, 0.9128, 0.4579], ["O", 0.3175, 0.1676, 0.8716], ["O", 0.493, 0.5039, 0.8948], ["O", 0.3386, 0.5011, 0.6976], ["O", 0.8469, 0.9679, 0.2557], ["Ti", 0.7493, 0.8512, 0.7142], ["O", 0.0549, 0.1306, 0.3842], ["O", 0.6047, 0.8708, 0.6753], ["Ti", 0.5546, 0.9912, 0.1404], ["Ti", 0.7259, 0.1066, 0.7672], ["O", 0.3932, 0.9718, 0.3974], ["O", 0.1916, 0.6637, 0.2724], ["O", 0.9301, 0.5941, 0.0365], ["O", 0.2598, 0.9552, 0.7712], ["O", 0.4812, 0.2686, 0.003], ["O", 0.1894, 0.8189, 0.4254], ["O", 0.683, 0.345, 0.8866], ["O", 0.7032, 0.7024, 0.6567], ["O", 0.9557, 0.2452, 0.0253], ["O", 0.7571, 0.8165, 0.8613], ["O", 0.1263, 0.3203, 0.4907], ["O", 0.5406, 0.5647, 0.6059], ["O", 0.8116, 0.3637, 0.0864], ["Ti", 0.9323, 0.2882, 0.1838], ["Ti", 0.8288, 0.3343, 0.9406], ["O", 0.1864, 0.1969, 0.6919], ["O", 0.8698, 0.155, 0.2328], ["O", 0.8199, 0.078, 0.4578], ["O", 0.9206, 0.7214, 0.455], ["Ti", 0.3458, 0.8391, 0.467], ["O", 0.5388, 0.6213, 0.2832], ["Ti", 0.7649, 0.46, 0.201], ["Ti", 0.8214, 0.6554, 0.5738], ["Ti", 0.0824, 0.2884, 0.6272], ["B", 0.3538, 0.4278, 0.3891], ["O", 0.8886, 0.3852, 0.2761], ["O", 0.2977, 0.6289, 0.914], ["O", 0.4715, 0.7071, 0.758], ["O", 0.1718, 0.4788, 0.0785], ["B", 0.6192, 0.5076, 0.5581], ["O", 0.6335, 0.9309, 0.0101], ["O", 0.3711, 0.7567, 0.3228], ["Ti", 0.7952, 0.8705, 0.9977], ["Ti", 0.5987, 0.3236, 0.4121], ["O", 0.9065, 0.4563, 0.8949]]}, "run_times": ["r²SCAN and HSE06 on the channel's crystal in our DFT code (4 atoms): 11 s on 16 vCPUs (Intel Xeon).", "melt and quench of the insulator on the channel with PET-MAD, 10 runs (293 atoms): 709 to 2,145 s each on 16 vCPUs (AMD EPYC, Intel Xeon).", "r²SCAN relaxation of the stack in our DFT code, 10 runs (383 atoms): 518 to 871 s each on 16 vCPUs (AMD EPYC, Intel Xeon).", "melt, quench and vibrations of the glass with PET-MAD, on its energy's gradient, 6 runs (116 atoms): 3,727 to 3,994 s each on 4 vCPUs (AMD EPYC).", "r²SCAN relaxation of the glass in our DFT code, 6 runs (116 atoms): 263 to 800 s each on 16 vCPUs (AMD EPYC, Intel Xeon).", "levels of the glass in our DFT code, once with HSE06 and twice with dielectric-dependent PBE0, 6 runs (116 atoms): 369 to 1,157 s each on 16 vCPUs (AMD EPYC, Intel Xeon)."]}